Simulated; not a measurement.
{"material": "amorphous Hf₆₅Mg₂₇Sr₈ oxynitride with 6% N", "nominal_atomic_percent": {"Hf": 24.98, "Mg": 10.38, "N": 3.69, "O": 57.87, "Sr": 3.07}, "how_its_cells_were_made": "The learned potential PET-MAD-S 1.6 cooled 6 melts of about 102 atoms (starting temperature 4400 K) at 96 to 98 K/ps, with its pressure corrected to DFT's, to 45% of their starting temperature, and then to 300 K in a few ps. VASP, in r²SCAN+rVV10 without spin, then relaxed each glass's atoms and volume at 0 K. Springs kept the hot anions from pairing. So fast a quench leaves more disorder than a real glass has, and the composition may really crystallise or unmix.", "cell": "Number 2 of 6. One cell's values scatter about the glass's.", "atoms_in_the_cell": {"Hf": 25, "Mg": 11, "N": 4, "O": 58, "Sr": 3}, "structure": {"method": "A learned potential's quench, last relaxed in r²SCAN+rVV10 by our DFT code.", "cubic_cell_side_angstrom": 10.913, "positions_angstrom": {"Hf": [[2.64, 6.36, 8.9], [2.56, 4.84, 5.94], [2.6, 0.94, 0.85], [5.16, 9.09, 8.29], [1.23, 0.13, 5.08], [7.87, 9.46, 10.3], [6.35, 3.83, 2.44], [5.43, 3.96, 7.93], [7.1, 2.96, 5.43], [9.8, 7.87, 4.57], [10.63, 1.2, 9.76], [5.26, 1.65, 10.16], [7.84, 3.92, 10.28], [7.23, 0.88, 7.97], [4.2, 9.53, 4.63], [5.91, 6.43, 0.05], [6.35, 6.62, 5.48], [1.8, 8.79, 2.43], [4.35, 6.43, 2.98], [9.89, 3.84, 4.51], [1.0, 5.6, 3.04], [0.28, 1.81, 2.62], [5.12, 9.58, 1.49], [10.27, 7.17, 10.64], [3.84, 1.04, 7.01]], "Mg": [[10.91, 4.08, 0.1], [2.18, 2.95, 9.32], [7.59, 8.3, 2.45], [10.15, 10.03, 1.61], [8.97, 5.87, 1.93], [10.02, 1.91, 6.76], [8.19, 8.14, 7.57], [3.19, 4.73, 0.51], [8.16, 1.17, 0.71], [3.66, 2.32, 4.11], [1.94, 9.14, 10.23]], "N": [[4.88, 0.21, 8.72], [6.74, 2.72, 8.97], [8.95, 3.63, 6.23], [10.89, 1.81, 4.69]], "O": [[4.86, 4.95, 1.53], [8.07, 3.4, 3.57], [7.66, 7.8, 4.53], [3.94, 2.64, 8.5], [2.43, 1.92, 2.62], [9.52, 10.59, 10.75], [5.57, 2.68, 3.86], [7.17, 9.91, 1.33], [3.46, 0.56, 4.92], [4.73, 9.91, 6.49], [5.84, 7.51, 1.82], [0.82, 2.17, 0.47], [0.43, 2.59, 8.44], [6.72, 2.64, 0.79], [7.86, 1.14, 5.99], [6.32, 7.54, 7.26], [4.65, 7.42, 4.91], [2.51, 6.26, 1.85], [3.05, 2.95, 5.97], [9.51, 5.23, 9.93], [3.86, 5.28, 7.58], [9.43, 0.96, 2.19], [9.32, 2.6, 10.66], [9.64, 5.87, 3.75], [10.8, 5.82, 1.22], [0.71, 4.79, 5.09], [3.05, 5.22, 4.07], [9.13, 8.17, 9.26], [1.49, 0.15, 10.05], [5.92, 8.43, 10.26], [6.44, 5.25, 9.38], [4.07, 6.2, 10.35], [1.01, 10.7, 2.46], [8.53, 7.59, 0.82], [1.58, 6.22, 7.14], [9.29, 9.07, 3.05], [7.26, 9.74, 8.22], [9.63, 7.36, 6.52], [0.98, 7.5, 9.45], [3.01, 9.68, 0.87], [9.26, 0.86, 8.25], [3.78, 8.43, 2.78], [3.46, 2.61, 0.02], [7.08, 0.45, 10.13], [0.06, 3.79, 2.58], [0.72, 7.48, 3.61], [2.2, 9.32, 4.46], [7.44, 5.12, 1.04], [10.65, 9.69, 5.37], [0.47, 8.57, 0.87], [5.64, 2.12, 6.67], [3.29, 8.35, 8.7], [4.69, 0.56, 0.91], [1.77, 4.77, 9.98], [1.86, 0.21, 6.95], [6.33, 4.69, 6.28], [5.61, 10.12, 3.38], [6.08, 5.5, 3.71]], "Sr": [[8.03, 0.03, 3.91], [10.3, 5.2, 7.6], [0.86, 8.64, 7.26]]}}, "density": {"method": "The volume that VASP's r²SCAN+rVV10 gave after the learned potential's quench.", "known_error": "It was 4% from the measured density (root mean square) in 45 oxide glasses and dense films.", "g_per_cm3": 7.64}, "thermal_conductivity": {"method": "Calculated by the harmonic theory of Allen and Feldman, in r²SCAN+rVV10 without spin, by our plane-wave PAW DFT code. That relaxed the cell's atoms again at its volume, to 0.003 eV/Å, and found its force constants by perturbation theory, at 500 eV and Γ. They were interpolated to 4×4×4 wavevectors, with the long-ranged forces of the Born charges. A mode's diffusivity sums its couplings to the others by the heat flux, and we gave that sum's delta function a Gaussian's standard deviation of 1.1 meV, which is four spacings of the lower half of the modes. The modes have Bose–Einstein statistics, and the structure is frozen at every temperature. Anharmonicity, the long free paths of sound waves, any electrons' heat and a film's interfaces are left out.", "known_error": "It usually reads low, and it failed its check on films. For about 55 bulk oxide glasses at room temperature, it gave a median 0.8 of the measured value, and 0.65 to 1.1 for eight in ten. About a quarter of those were measured as diffusivities, which we multiplied by our own heat capacities. For 19 oxide and nitride films the median was 0.8 too, but that range was 0.5 to 1.6, and it predicted the changes between one laboratory's films no better than assuming none. In–Zn and In–Ga–Zn oxides read 0.45 to 0.75, and no oxide of Hf or Zr could be checked. Other temperatures are nearly unchecked, and the cold values can be much lower still, as Si₃N₄'s was at 100 K.", "at_300_k_w_per_m_k": 0.799, "along_x_y_and_z_at_300_k_w_per_m_k": [0.817, 0.788, 0.79], "by_temperature_w_per_m_k": {"100 K": 0.391, "150 K": 0.544, "200 K": 0.658, "250 K": 0.741, "300 K": 0.799, "400 K": 0.87, "500 K": 0.909, "600 K": 0.932}}, "dielectric_response": {"method": "Perturbation theory in r²SCAN+rVV10 by our DFT code, on a shifted 2×2×2 mesh, with the ions' part from the harmonic modes at Γ. One soft mode can dominate that part in a cell.", "known_error": "These weren't themselves checked against measurements. In 356 oxide cells both constants were a median 2% above those of a method in VASP, whose static constant erred by about 25% against measured oxides. That one was 1.6 to 1.8 times too high for five of nine films with much La or Zr, and only 0.4 to 0.6 of the four highest measured constants, those of Nb₂O₅, SrTa₂O₆, LaLuO₃ and a bismuth borate.", "electronic_dielectric_constant": 4.05, "static_dielectric_constant": 19.1, "mean_born_charges_e": {"Hf": 4.75, "Mg": 2.09, "N": -2.89, "O": -2.38, "Sr": 2.59}}, "run_times": ["r²SCAN+rVV10 relaxation, perturbation theory with a field and Allen–Feldman sums in our DFT code (101 atoms): 765 s on 16 vCPUs (AMD EPYC)."]}